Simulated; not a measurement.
{"formula": "ZrAu6In", "space_group": "Pmm2", "property": "optical response and colour of a metal", "method": {"name": "r²SCAN", "program": "dft", "known_error": "In our tests on 21 metals, its reflectance near 633 nm missed the measured one by 4 percentage points in the median, but by 19 to 28 in copper, TiN and AuAl₂, and in an earlier test by 38 in VN."}, "notes": ["The spectrum is that of independent particles, without local fields or spin–orbit coupling. The free electrons' damping isn't calculated, but taken as 0.1 eV. The transitions between bands are smeared by 0.1 eV, and their lifetimes, which would smooth peaks and dips, are left out.", "A reflectance is a flat surface's at normal incidence, and the colour is that of its mirror reflection in daylight. They and ε are means over polarisations. The film is free-standing and has that mean ε, and the sunlight is AM1.5G. The sphere is far smaller than the wavelength, and a value for a range is a mean over photon energy.", "r²SCAN puts the filled d bands of Au too high, so any transitions from them begin too low, in a true metal by some tenths of an eV.", "The lowest plasmon is taken as the first energy at which ε₁ rises through zero with an ε₂ under 2, or under 5 if that zero is sharp. The strongest peak of energy loss can lie far higher. Over 8 eV ε₁ often grazes zero, so the plasmon can be many eV wide, and another zero could have counted. Its energy hasn't been tested against measurement."], "structure": {"cell": {"a": 4.911, "b": 5.908, "c": 5.051}, "sites": [["Zr", "1a", 0, 0, 0], ["Au", "1b", 0, 0.5, 0.0024], ["Au", "1c", 0.5, 0, 0.6946], ["Au", "2g", 0, 0.2501, 0.4999], ["Au", "2h", 0.5, 0.245, 0.1837], ["In", "1d", 0.5, 0.5, 0.6837]], "relaxed_in": "r²SCAN", "starting_structure": "a calculated one from the Open Quantum Materials Database"}, "values": {"unscreened_plasma_energy_of_free_electrons_eV": 4.2, "least_unscreened_plasma_energy_over_polarisations_eV": 3.74, "polarisation_of_plasmon_and_onset": "along b", "lowest_plasmon_eV": 11.42, "interband_onset_eV": null, "reflectance_percent": {"450 nm": 55, "550 nm": 55, "633 nm": 58, "650 nm": 58}, "permittivity_at_633_nm": {"ε1": -1.2, "ε2": 21}, "interband_ε2": {"0.5 eV": 77, "0.75 eV": 61, "1 eV": 44, "1.25 eV": 31, "1.5 eV": 26, "2 eV": 20, "3 eV": 15, "5 eV": 6.8}, "plasmonic_quality_−ε1/ε2_at_633_nm": 0.06, "colour_CIELAB": {"L*": 80, "a*": 3, "b*": 1, "C*": 3}, "sunlight_absorbed_by_an_opaque_piece_percent": 38, "daylight_through_a_10_nm_film_percent": 23, "width_of_hyperbolic_range_eV": 0.0, "absorption_of_a_small_sphere_in_water_um2_per_um3": {"400 to 700 nm": 14, "700 to 1350 nm": 4.5}, "mean_interband_ε2_from_800_to_2500_nm": 46}, "ground_state": {"method": "r²SCAN", "program": "dft", "energy_above_hull_meV_per_atom": 54, "magnetic_order": "none"}, "notes_on_the_results": {"notes": ["The free electrons' plasma energy is 4.20 eV (4.0 along a, 4.8 along b and 3.7 along c). The plasmon is given for light polarised along b, where the crystal conducts best. With the transitions between bands, the lowest plasmon lies at 11.42 eV, where that polarisation's ε₁ rises through zero and ε₂, with the free electrons' part, is 1.7.", "For light polarised along b, the ε₂ of the transitions between bands is already over 1 at 0.3 eV, the lowest energy that is looked at, so no onset is given. A clear window, in which it stays under 1 just above the plasmon, is looked for only where the plasmon lies under 5 eV.", "At 633 nm, by axis, ε is 3.2 + 25i along a, −12 + 16i along b and 5.2 + 22i along c. Depending on the polarisation, it reflects 55% along a, 68% along b and 52% along c, a contrast of 16 points.", "The absorption of a small sphere of it in water has no strong, clear peak between 0.5 and 5 eV, but rises to 76 μm² per μm³ by 5 eV. The sphere's plasmon needs ε₁ near −3.5 and a small ε₂.", "From 1.22 eV to 2.66 eV, ε₁ is negative for one polarisation and positive for another, and that is the widest of several such stretches. But to count as hyperbolic it has to be larger in size than ε₂ in both, and no such range is 0.05 eV wide. Within that stretch it comes nearest at 2.44 eV, where ε is 0.94 + 21i along a, −4.5 + 13i along b and 5.4 + 20i along c."]}, "run_times": {"this_property": ["r²SCAN single point with independent-particle optics (8 atoms, 420 k-points, 210-point k-mesh for the optics, 120 bands, k·p interpolation between the k-points): 97 s on 4 vCPUs (Intel Xeon)."]}}